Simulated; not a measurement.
{"formula": "Zr5SiBi3", "space_group": "P6_3/mcm", "property": "Bader charges", "method": {"name": "r²SCAN, with Bader's analysis of the density", "program": "our DFT code", "known_error": "In our tests on over 100 crystals, our DFT code's and VASP's mean charges of an element differed by 0.01 e in the median, and by about 0.3 e at most, in perchlorates, where our DFT code's match a calculation with all the electrons."}, "notes": ["Sites are numbered by element in the order of the structure's list, and are given only where an element's atoms differ by 0.05 e or more.", "A Bader charge is not an oxidation state: in a salt it's usually smaller, and in an alloy it also counts how the atoms share the space.", "Our own script averages the atoms' charges, and gives any maximum of the density on a bond between two like atoms of a non-metal or metalloid to those atoms.", "Electrons between the atoms, as in an electride, count as an atom's unless the density has a maximum there.", "The values leave out spin–orbit coupling."], "values": {"mean_charges_e": {"Zr": 1.12, "Si": -1.46, "Bi": -1.39}, "charges_of_unlike_sites_e": {"Zr1": 0.92, "Zr2": 1.26}, "mean_basin_volumes_Å3": {"Zr": 17.0, "Si": 21.8, "Bi": 30.8}}, "structure": {"cell": {"a": 8.806, "c": 5.93}, "sites": [["Zr", "4d", "1/3", "2/3", 0], ["Zr", "6g", 0.2553, 0, 0.25], ["Si", "2b", 0, 0, 0], ["Bi", "6g", 0.6049, 0, 0.25]], "relaxed_in": "r²SCAN", "starting_structure": "a calculated one from the Open Quantum Materials Database"}, "ground_state": {"method": "r²SCAN", "program": "our DFT code", "energy_above_hull_meV_per_atom": 9, "magnetic_order": "none"}, "run_times": {"this_property": ["Our DFT code, r²SCAN single point with Bader charges (18 atoms, 324 k-points): 16 s on 16 vCPUs (AMD EPYC)."]}}